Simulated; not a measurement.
{"formula": "KYHgSe3", "space_group": "Cmcm", "property": "electric field gradients and quadrupole couplings", "method": {"name": "r²SCAN+rVV10", "program": "dft", "known_error": "These runs use's own PAW data, which differ from the ground state's."}, "notes": ["The gradients are for atoms at rest. Vzz is the tensor's principal value of largest size. A coupling is the size of eQVzz/h, for the isotope's tabulated quadrupole moment Q (Stone, IAEA, INDC(NDS)-0833, 2021). A site's number counts its element's sites in the structure's order.", "Spin–orbit coupling is left out, which can move the gradients at and beside Hg. In our tests it moved some heavy elements' by next to nothing, and Bi's in Bi₂Se₃ by over half.", "We haven't compared a gradient at Hg with measurement, so the known error doesn't cover it.", "The remaining notes are on the crystal's structure and ground state.", "The gap in r²SCAN+rVV10 is typically 20 to 30% too narrow, by our tests.", "With spin–orbit coupling a gap in r²SCAN+rVV10 is usually too narrow, so it needn't be nearer the real one than the gap without."], "caution": "Some of these results are doubtful; see the notes after them.", "structure": {"cell": {"a": 4.201, "b": 14.551, "c": 11.001}, "sites": [["K", "4c", 0, 0.2518, 0.25], ["Y", "4a", 0, 0, 0], ["Hg", "4c", 0, 0.5457, 0.25], ["Se", "4c", 0, 0.9272, 0.25], ["Se", "8f", 0, 0.367, 0.5449]], "relaxed_in": "r²SCAN+rVV10", "starting_structure": "a calculated one from the Open Quantum Materials Database"}, "values": {"sites": {"K": {"Vzz_1e21_V_per_m2": 0.118, "asymmetry": 0.81, "isotope": "39K", "quadrupole_coupling_size_MHz": 0.171, "highest_NQR_line_MHz": 0.095}, "Y": {"Vzz_1e21_V_per_m2": 4.71, "asymmetry": 0.08}, "Hg": {"Vzz_1e21_V_per_m2": -18.1, "asymmetry": 0.47, "Vzz_axis": "along c", "isotope": "201Hg", "quadrupole_coupling_size_MHz": 169, "highest_NQR_line_MHz": 87.8}, "Se1": {"Vzz_1e21_V_per_m2": -12.5, "asymmetry": 0.51}, "Se2": {"Vzz_1e21_V_per_m2": 26.2, "asymmetry": 0.08}}}, "ground_state": {"method": "r²SCAN+rVV10", "program": "dft", "energy_above_hull_meV_per_atom": 41, "magnetic_order": "none"}, "notes_on_the_results": {"notes": ["Where the asymmetry is near 1, Vzz's sign and axis say little."]}, "run_times": {"this_property": ["r²SCAN+rVV10 single point with electric field gradients (12 atoms, 108 k-points): 35 s on 4 vCPUs (Intel Xeon)."]}}